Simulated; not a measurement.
{"formula": "MgIn5Ga", "space_group": "P4/mmm", "property": "Bader charges", "method": {"name": "r²SCAN, with Bader's analysis of the density", "program": "our DFT code", "known_error": "In our tests on over 100 crystals, our DFT code's and VASP's mean charges of an element differed by 0.01 e in the median, and by about 0.3 e at most, in perchlorates, where our DFT code's match a calculation with all the electrons."}, "notes": ["Sites are numbered by element in the order of the structure's list, and are given only where an element's atoms differ by 0.05 e or more.", "A Bader charge is not an oxidation state: in a salt it's usually smaller, and in an alloy it also counts how the atoms share the space.", "Our own script averages the atoms' charges, and gives any maximum of the density on a bond between two like atoms of a non-metal or metalloid to those atoms.", "Electrons between the atoms, as in an electride, count as an atom's unless the density has a maximum there."], "values": {"mean_charges_e": {"Mg": 1.43, "In": -0.24, "Ga": -0.21}, "charges_of_unlike_sites_e": {"In1": -0.62, "In2": -0.15}, "mean_basin_volumes_Å3": {"Mg": 8.6, "In": 28.6, "Ga": 22.0}}, "structure": {"cell": {"a": 4.509, "c": 8.545}, "sites": [["Mg", "1a", 0, 0, 0], ["In", "1c", 0.5, 0.5, 0], ["In", "4i", 0, 0.5, 0.2788], ["Ga", "1b", 0, 0, 0.5]], "relaxed_in": "r²SCAN", "starting_structure": "a calculated one from the Alexandria database"}, "ground_state": {"method": "r²SCAN", "program": "our DFT code", "energy_above_hull_meV_per_atom": 67, "magnetic_order": "none"}, "run_times": {"this_property": ["Our DFT code, r²SCAN single point with Bader charges (7 atoms, 486 k-points): 17 s on 4 vCPUs (AMD EPYC)."]}}